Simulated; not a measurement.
{"formula": "CuFe(NO)(CN)5", "space_group": "I4mm", "property": "electric field gradients and quadrupole couplings", "method": {"name": "r²SCAN", "program": "dft", "known_error": "In our tests on 74 crystals, none a known magnet or with a U, 83 quadrupole couplings lay typically 10% from the measured ones, but small ones can be far off, and in four salts with nearly degenerate d orbitals Fe's Mössbauer splittings were mostly 1.6 to 3 times too large."}, "notes": ["The gradients are for atoms at rest. Vzz is the tensor's principal value of largest size. A coupling is the size of eQVzz/h, for the isotope's tabulated quadrupole moment Q (Stone, IAEA, INDC(NDS)-0833, 2021). A site's number counts its element's sites in the structure's order.", "The gradients are those of the magnetic state, whose order, uneven filling of the orbitals or slight distortion can give a site a gradient or an asymmetry that the structure's symmetry forbids. Where it makes a site's atoms differ, the largest is given. An NQR line leaves out the hyperfine field of that order, which would split it.", "The remaining notes are on the crystal's structure and ground state.", "r²SCAN can choose the wrong magnetic order, or give one to a crystal that really has none."], "caution": "The crystal's structure or ground state is in some doubt; see the notes after the results.", "values": {"sites": {"Cu": {"Vzz_1e21_V_per_m2": -17.4, "asymmetry": 0.0, "Vzz_axis": "along c (towards a neighbouring N)", "isotope": "63Cu", "quadrupole_coupling_size_MHz": 92.5, "highest_NQR_line_MHz": 46.2}, "Fe": {"Vzz_1e21_V_per_m2": 8.8, "asymmetry": 0.0}, "C1": {"Vzz_1e21_V_per_m2": -4.69, "asymmetry": 0.0}, "C2": {"Vzz_1e21_V_per_m2": -4.97, "asymmetry": 0.05}, "O": {"Vzz_1e21_V_per_m2": 5.47, "asymmetry": 0.0, "isotope": "17O", "quadrupole_coupling_size_MHz": 3.38, "highest_NQR_line_MHz": 1.02}, "N1": {"Vzz_1e21_V_per_m2": -6.08, "asymmetry": 0.0, "isotope": "14N", "quadrupole_coupling_size_MHz": 3.0, "highest_NQR_line_MHz": 2.25}, "N2": {"Vzz_1e21_V_per_m2": -4.79, "asymmetry": 0.0, "isotope": "14N", "quadrupole_coupling_size_MHz": 2.37, "highest_NQR_line_MHz": 1.78}, "N3": {"Vzz_1e21_V_per_m2": -4.55, "asymmetry": 0.15, "isotope": "14N", "quadrupole_coupling_size_MHz": 2.25, "highest_NQR_line_MHz": 1.77}}}, "structure": {"cell": {"a": 7.081, "c": 10.929}, "sites": [["Cu", "2a", 0, 0, 0], ["Fe", "2a", 0, 0, 0.481], ["C", "2a", 0, 0, 0.3044], ["C", "8c", 0.1908, 0.1908, 0.4711], ["O", "2a", 0, 0, 0.7342], ["N", "2a", 0, 0, 0.1986], ["N", "2a", 0, 0, 0.6311], ["N", "8c", 0.194, 0.194, 0.9748]], "relaxed_in": "r²SCAN", "starting_structure": "a calculated one from the Materials Project"}, "ground_state": {"method": "r²SCAN", "program": "dft", "energy_above_hull_meV_per_atom": 553, "magnetic_order": "antiferromagnetic"}, "notes_on_the_results": {"notes": ["By Löwdin's projections, Cu's d orbitals hold 9.22 electrons, and dxy + dx²−y² − (dxz + dyz)/2 − dz² is −0.64, with z along the axis of Vzz. These counts move charge from anions to cations, so they compare only between sites with like neighbours, and to about 0.03 electron. A positive imbalance makes Vzz more positive, but uneven p orbitals, which aren't counted, often outweigh it.", "The remaining notes are on the crystal's structure and ground state.", "The spins lie 7.1 Å or more apart and hardly couple, so they would be paramagnetic at all but the lowest temperatures.", "Without a U, the gap in r²SCAN of a compound with moments on an open d shell can be several times too narrow."]}, "run_times": {"this_property": ["r²SCAN single point with electric field gradients (28 atoms, 108 k-points, spin-polarised): 83 s on 16 vCPUs (Intel Xeon).", "r²SCAN single point (28 atoms, 108 k-points, spin-polarised): 2.0 min on 16 vCPUs (Intel Xeon).", "Together these used 54 vCPU-minutes."]}}